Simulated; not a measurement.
{"material": "amorphous SiO₂/largely crystalline HfO₂ with an oxide layer of 75% Sc and 25% Ge", "family": "dipole layers between amorphous silica and largely crystalline hafnia", "design": {"dopant": "Ge", "codopant": "Sc", "share": 75}, "added_cations_1e14_per_cm2": {"Ge": 1.81, "Sc": 5.44}, "method": "Learned potentials made this structure. NEP89 quenched the two films, and PET-MAD relaxed them, and then, with every mass set to 25 u, melted the middle of the stack at 5000 K, held it at 3200 K for 4.5 ps, cooled it to 1400 K in 9 ps and then to 100 K, and relaxed it. r²SCAN at 500 eV (PAW, Γ point, dipole correction) then relaxed it for up to 12 steps, towards 0.12 eV/Å. Atoms tagged 0 stayed where the potentials put them, and those tagged 2 moved as one body. The undoped stacks' and crystalline oxides' values were calculated beforehand in the DFT code, with the same PAW files. A threshold shift is the vacuum step of a blank, which is the same stack with a layer of HfO₂, less this stack's.", "check_against_measurements": "This method missed its check: for six elements, differences between mean shifts were 0.32 V off, where 0.25 was allowed and predicting no change gives 0.44. That supports a large change's direction, and not its size. The other quantities are unchecked. No measured shift was compared for Ge. Measured with Sc alone, in other stacks: −0.05 V for a whole film of its oxide, with fixed charge taken out (Adachi et al., ECS Transactions 11(4), 157, 2007).", "limits": "There is no silicon channel, gate metal or fixed charge, and the layer was put at the interface by hand. The potentials have no explicit long-range electrostatics. PET-MAD's energies favour large dipoles more than r²SCAN's do, so it probably exaggerates differences between layers. The slab's free faces can set its gap. The melt's height is fixed by an assumed volume for each oxide, which the added thickness mostly repeats.", "note": "This is one small glass. Its step scatters from glass to glass by 0.6 to 1.2 V, depending on the layer, so only the mean of many is a prediction. A state's shares are as the DFT code divides it among the atoms, and another division would give other shares.", "zero_of_the_shifts": "The blank only adds HfO₂ to HfO₂, which should shift nothing, yet its vacuum step lies 0.26 ± 0.05 V from that of the stack with no layer, for an unknown cause. So the zero of these shifts is unsure by about that much, and those from the blank were mostly more negative than the measured ones. This layer's mean shift is negative from the blank and positive from the stack with no layer, so the calculation doesn't show which way it moves a threshold.", "threshold_shift_of_all_cells_V": {"mean": -0.05, "standard_error": 0.074, "cells": 128, "mean_from_the_stack_with_no_layer": 0.215}, "r2SCAN": {"vacuum_step_hafnia_less_silica_eV": -0.908, "slab_gap_eV": 3.794, "highest_filled_state_shares": {"O": 0.94, "Si": 0.03, "Hf": 0.01, "Sc": 0.01, "Ge": 0.01}, "lowest_empty_state_shares": {"O": 0.37, "Si": 0.0, "Hf": 0.28, "Sc": 0.32, "Ge": 0.02}, "threshold_shift_V": -0.641, "largest_force_left_eV_per_angstrom": 0.331, "dopants": {"Ge": {"effective_coordination_number": 3.79, "oxygen_bond_angstrom": 1.742, "share_of_its_oxygens_on_Si": 0.0, "share_of_its_oxygens_on_Hf": 0.62}, "Sc": {"effective_coordination_number": 4.62, "oxygen_bond_angstrom": 2.072, "share_of_its_oxygens_on_Si": 0.32, "share_of_its_oxygens_on_Hf": 0.64}}, "Si_O_Si_bridges": 43, "oxygens_on_one_Si": 10, "O_O_bonds": 0}, "structure_from_the_learned_potentials": {"cell_angstrom": [10.5, 10.5, 29.0], "elements": "O O Si O O O O O O O Si O O O Si Si O O Si Si O O Si Si O O Si O Si Si O Si Si Si Si Si O Si Si O Si O Si O O O O O Si O O O O O O Si O O O O O O O Si O O Si O O O O O Hf O O Hf O O O O O Hf Hf Hf O Hf O O O O Hf O O O Hf O O Hf Hf O O O O O O O Hf O O O Hf Hf Hf O O O O O O O O Hf O O O Hf Hf Hf O Hf O Hf O O Hf O O O O Hf Hf Hf O O O O O O O Sc Sc O Sc O O O Sc Ge Sc Ge O O Sc O O", "tags": "010111010010110100001001011111000111000000000101000011110111110111111000211212212211112222212211112211211212211121122121221121121222211211221221111111111111111111111", "positions_angstrom": [[8.918, 8.432, 8.433], [4.953, 8.919, 11.993], [9.775, 1.052, 7.199], [7.981, 10.267, 10.16], [9.345, 8.111, 10.952], [5.481, 2.064, 16.563], [4.837, 8.443, 8.031], [9.48, 6.698, 13.142], [6.283, 1.078, 8.647], [0.777, 1.049, 6.612], [6.245, 7.977, 11.867], [5.702, 6.305, 5.603], [0.508, 0.24, 11.041], [4.882, 6.441, 9.985], [7.134, 6.383, 6.475], [3.76, 8.091, 16.097], [3.78, 4.45, 5.348], [2.109, 9.531, 5.487], [1.842, 8.138, 6.328], [5.511, 2.351, 8.001], [3.662, 9.586, 15.572], [2.535, 3.349, 7.301], [4.111, 5.93, 5.998], [8.787, 3.463, 10.499], [6.579, 3.515, 7.778], [9.738, 9.507, 13.074], [0.429, 1.453, 10.0], [3.193, 5.896, 11.839], [9.068, 8.147, 12.554], [8.292, 8.702, 9.886], [4.159, 5.885, 7.622], [8.142, 3.76, 7.5], [2.794, 3.078, 8.87], [0.566, 10.353, 12.61], [2.138, 4.695, 11.518], [9.876, 5.206, 12.595], [8.94, 2.442, 6.9], [2.239, 0.499, 6.185], [9.228, 8.556, 6.842], [8.087, 7.658, 6.073], [5.133, 6.892, 8.466], [8.111, 5.044, 6.475], [3.501, 2.99, 6.037], [4.367, 2.756, 9.07], [4.866, 2.257, 6.527], [10.24, 2.749, 10.695], [2.849, 6.98, 5.68], [5.071, 4.1, 11.499], [3.508, 9.333, 8.36], [3.264, 0.193, 7.466], [6.653, 6.576, 8.017], [2.259, 8.384, 7.897], [6.869, 8.011, 10.352], [0.673, 5.342, 11.637], [2.388, 3.533, 12.664], [4.33, 10.258, 11.307], [0.204, 7.961, 6.385], [2.411, 4.238, 9.954], [7.629, 2.336, 10.626], [5.76, 6.484, 12.416], [5.644, 0.737, 11.076], [0.715, 1.218, 13.538], [8.663, 4.085, 9.011], [6.929, 0.978, 10.136], [3.607, 9.794, 9.911], [8.673, 4.612, 11.637], [4.723, 5.636, 11.388], [1.865, 1.83, 9.365], [10.157, 4.235, 13.84], [9.102, 10.183, 6.59], [2.8, 1.732, 5.254], [9.939, 0.973, 8.819], [10.344, 7.948, 23.319], [5.186, 10.372, 20.088], [5.003, 2.693, 19.839], [6.843, 2.7, 23.321], [1.566, 5.079, 20.089], [1.596, 3.994, 23.693], [3.344, 1.225, 21.932], [5.063, 7.827, 19.953], [10.342, 9.2, 21.735], [3.344, 2.699, 23.319], [2.319, 0.175, 14.638], [0.06, 8.832, 19.707], [1.655, 2.62, 19.714], [8.53, 6.388, 17.784], [8.594, 1.555, 23.746], [3.344, 6.476, 21.934], [6.845, 6.475, 21.933], [8.592, 9.244, 23.693], [8.594, 5.363, 22.221], [8.557, 10.284, 19.99], [10.345, 6.478, 21.93], [1.593, 1.553, 23.744], [1.589, 1.279, 18.146], [8.869, 7.722, 19.336], [6.782, 5.176, 18.11], [10.457, 3.873, 19.571], [3.344, 7.949, 23.32], [5.093, 1.553, 23.745], [1.585, 10.329, 20.124], [10.365, 7.387, 17.023], [10.343, 1.226, 21.933], [1.889, 4.347, 15.847], [3.35, 5.329, 18.005], [5.094, 6.803, 23.745], [5.124, 6.474, 18.472], [6.843, 9.199, 21.737], [10.343, 3.95, 21.739], [6.223, 10.295, 15.033], [6.815, 9.027, 19.615], [5.126, 1.264, 18.43], [6.845, 7.948, 23.32], [1.704, 7.837, 19.345], [8.685, 9.75, 16.507], [5.09, 3.994, 23.694], [8.59, 3.995, 23.695], [3.53, 0.746, 12.268], [6.844, 1.226, 21.934], [1.526, 1.542, 16.148], [8.596, 6.803, 23.746], [5.094, 0.113, 22.22], [6.089, 2.329, 13.626], [10.08, 2.159, 18.457], [3.343, 3.949, 21.735], [3.257, 3.882, 19.602], [6.766, 3.845, 19.64], [1.592, 0.114, 22.218], [5.051, 5.171, 20.067], [5.093, 5.364, 22.221], [5.093, 9.243, 23.694], [8.592, 0.114, 22.22], [6.843, 3.948, 21.737], [3.368, 2.632, 17.934], [3.321, 9.077, 19.57], [1.592, 9.244, 23.691], [0.17, 10.051, 18.041], [8.606, 4.747, 20.048], [3.344, 9.198, 21.736], [10.344, 2.699, 23.321], [1.567, 5.88, 17.047], [1.593, 5.364, 22.221], [1.592, 6.803, 23.746], [3.351, 0.132, 18.266], [0.944, 9.445, 15.405], [6.751, 7.696, 18.038], [3.947, 8.064, 17.742], [1.858, 9.518, 13.028], [5.132, 4.732, 15.45], [4.426, 2.544, 12.557], [8.603, 0.789, 18.217], [7.46, 8.303, 12.897], [6.257, 6.048, 14.758], [2.521, 7.103, 15.836], [3.731, 1.901, 14.649], [5.231, 7.548, 15.586], [1.11, 3.074, 14.317], [10.29, 9.081, 16.534], [6.852, 8.909, 16.241], [5.575, 1.367, 14.946], [6.596, 10.246, 17.966], [10.258, 5.08, 17.912], [3.804, 3.468, 16.128], [7.237, 2.178, 18.721], [7.801, 6.767, 15.927]]}, "structure_after_r2SCAN": {"cell_angstrom": [10.5, 10.5, 29.0], "elements": "O O Si O O O O O O O Si O O O Si Si O O Si Si O O Si Si O O Si O Si Si O Si Si Si Si Si O Si Si O Si O Si O O O O O Si O O O O O O Si O O O O O O O Si O O Si O O O O O Hf O O Hf O O O O O Hf Hf Hf O Hf O O O O Hf O O O Hf O O Hf Hf O O O O O O O Hf O O O Hf Hf Hf O O O O O O O O Hf O O O Hf Hf Hf O Hf O Hf O O Hf O O O O Hf Hf Hf O O O O O O O Sc Sc O Sc O O O Sc Ge Sc Ge O O Sc O O", "tags": "010111010010110100001001011111000111000000000101000011110111110111111000211212212211112222212211112211211212211121122121221121121222211211221221111111111111111111111", "positions_angstrom": [[8.918, 8.432, 8.433], [5.092, 8.896, 11.959], [9.775, 1.052, 7.199], [7.949, 10.234, 10.181], [9.44, 8.123, 10.927], [5.909, 2.049, 16.427], [4.837, 8.443, 8.031], [9.635, 6.638, 13.091], [6.283, 1.078, 8.647], [0.777, 1.049, 6.612], [6.361, 7.924, 11.866], [5.702, 6.305, 5.603], [0.461, 0.18, 10.979], [4.867, 6.495, 9.986], [7.134, 6.383, 6.475], [4.079, 7.901, 15.68], [3.78, 4.45, 5.348], [2.109, 9.531, 5.487], [1.842, 8.138, 6.328], [5.511, 2.351, 8.001], [3.966, 9.438, 15.248], [2.535, 3.349, 7.301], [4.111, 5.93, 5.998], [8.814, 3.456, 10.496], [6.579, 3.515, 7.778], [9.898, 9.399, 13.108], [0.436, 1.435, 9.997], [3.273, 5.843, 11.876], [9.202, 8.077, 12.53], [8.343, 8.688, 9.896], [4.159, 5.885, 7.622], [8.142, 3.76, 7.5], [2.794, 3.078, 8.87], [0.687, 10.245, 12.523], [2.232, 4.64, 11.506], [9.979, 5.121, 12.6], [8.94, 2.442, 6.9], [2.239, 0.499, 6.185], [9.228, 8.556, 6.842], [8.087, 7.658, 6.073], [5.133, 6.892, 8.466], [8.111, 5.044, 6.475], [3.501, 2.99, 6.037], [4.367, 2.756, 9.07], [4.866, 2.257, 6.527], [10.261, 2.738, 10.684], [2.849, 6.98, 5.68], [5.148, 4.097, 11.378], [3.508, 9.333, 8.36], [3.264, 0.193, 7.466], [6.653, 6.576, 8.017], [2.259, 8.384, 7.897], [6.97, 7.923, 10.355], [0.76, 5.255, 11.63], [2.532, 3.426, 12.569], [4.391, 10.2, 11.305], [0.204, 7.961, 6.385], [2.451, 4.268, 9.916], [7.655, 2.325, 10.62], [5.869, 6.42, 12.349], [5.642, 0.787, 11.077], [0.912, 1.097, 13.421], [8.663, 4.085, 9.011], [6.945, 0.978, 10.126], [3.639, 9.794, 9.918], [8.73, 4.59, 11.651], [4.779, 5.629, 11.346], [1.881, 1.827, 9.385], [10.262, 4.13, 13.821], [9.102, 10.183, 6.59], [2.8, 1.732, 5.254], [9.939, 0.973, 8.819], [10.685, 7.426, 22.948], [5.495, 9.898, 19.704], [5.32, 2.253, 19.524], [7.184, 2.178, 22.95], [1.887, 4.66, 19.748], [1.937, 3.471, 23.322], [3.684, 0.703, 21.561], [5.418, 7.353, 19.482], [10.683, 8.678, 21.364], [3.684, 2.177, 22.948], [2.668, 0.093, 14.316], [0.344, 8.421, 19.296], [1.956, 2.192, 19.381], [8.832, 6.099, 17.296], [8.935, 1.032, 23.375], [3.684, 5.954, 21.563], [7.186, 5.953, 21.562], [8.933, 8.721, 23.322], [8.935, 4.841, 21.85], [8.914, 9.82, 19.612], [10.685, 5.955, 21.559], [1.933, 1.03, 23.373], [1.899, 0.936, 17.792], [9.139, 7.319, 18.945], [7.292, 4.816, 17.824], [10.769, 3.499, 19.191], [3.685, 7.427, 22.95], [5.434, 1.031, 23.374], [1.928, 9.749, 19.766], [10.604, 7.161, 16.556], [10.684, 0.704, 21.562], [2.158, 4.22, 15.663], [3.604, 4.971, 17.762], [5.435, 6.281, 23.374], [5.509, 5.968, 17.926], [7.184, 8.676, 21.366], [10.684, 3.428, 21.368], [6.557, 10.406, 14.709], [7.12, 8.558, 19.192], [5.437, 0.895, 18.1], [7.186, 7.426, 22.949], [1.977, 7.373, 18.631], [8.966, 9.49, 16.08], [5.43, 3.472, 23.323], [8.931, 3.473, 23.324], [3.662, 0.666, 12.352], [7.185, 0.704, 21.563], [1.834, 1.413, 15.845], [8.937, 6.28, 23.375], [5.434, -0.41, 21.85], [6.319, 2.657, 13.538], [10.39, 1.824, 18.05], [3.684, 3.427, 21.364], [3.579, 3.477, 19.278], [7.118, 3.426, 19.299], [1.933, -0.409, 21.847], [5.414, 4.719, 19.636], [5.434, 4.841, 21.85], [5.434, 8.721, 23.323], [8.933, -0.408, 21.849], [7.184, 3.426, 21.366], [3.662, 2.268, 17.612], [3.697, 8.623, 19.138], [1.932, 8.722, 23.32], [0.424, 9.731, 17.698], [8.955, 4.24, 19.769], [3.684, 8.676, 21.365], [10.684, 2.177, 22.95], [1.852, 5.852, 16.925], [1.934, 4.841, 21.85], [1.933, 6.281, 23.375], [3.656, -0.238, 17.933], [1.357, 9.323, 15.172], [7.074, 7.359, 17.513], [4.386, 7.73, 17.299], [2.021, 9.402, 12.729], [5.373, 4.97, 15.891], [4.627, 2.514, 12.439], [8.926, 0.411, 17.874], [7.591, 8.238, 12.886], [6.481, 5.816, 14.538], [2.813, 6.915, 15.528], [4.082, 1.891, 14.511], [5.534, 7.511, 14.993], [1.274, 2.965, 14.267], [10.582, 8.864, 16.115], [7.072, 8.814, 15.77], [5.927, 1.492, 14.778], [6.89, 9.892, 17.581], [10.575, 4.865, 17.621], [4.003, 3.471, 16.043], [7.582, 1.723, 18.488], [8.08, 6.4, 15.455]]}, "run_times": ["melt and quench of 2 cells with the learned potential PET-MAD, 64 runs (165 atoms): 1,991 to 5,880 s each on 4 vCPUs (AMD EPYC, Intel Xeon).", "r²SCAN relaxation, 128 runs (165 atoms): 129 to 1,307 s each on 16 vCPUs (AMD EPYC, Intel Xeon).", "HSE06 single point, 4 runs (165 atoms): 437 to 1,139 s each on 16 vCPUs (AMD EPYC, Intel Xeon)."]}